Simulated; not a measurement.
{"formula": "CuMn2SnCl8", "space_group": "P2/m", "property": "magnetic ground state among collinear orders", "method": {"name": "r²SCAN+U (U = 1.7 eV on Mn)", "program": "dft", "known_error": "On oxides and halides with a U in our tests, it told rightly whether a magnet has a net moment or is an antiferromagnet in 158 of 184, missed measured ordered moments by 0.3 μB on average, and gave an order to 10 of 11 that really have none. Its competing phases and elements may have used any of our builds. Put on one zero, their energies agreed within 0.13 meV per atom in nine of ten, but about one magnetic run in fifty ended in another state."}, "notes": ["The moments are spins alone, and a site's is that within a sphere whose radius is about 0.4 of its atom's shortest bond.", "A label such as Cl1 counts that element's sites, in the structure's order.", "The values with spin–orbit coupling rest on a further run, with no atom moved and the spins started along c. All the others leave it out.", "The polarisation is averaged over about 0.1 eV.", "r²SCAN binds monovalent Cu in halides too weakly against divalent Cu and the metal, by 0.3 to 0.5 eV for each Cu atom in our tests against measurement. So it makes the real CuCl, CuBr and CuI unstable, and halides with less Cu too stable."], "caution": "Some of these results are doubtful; see the notes after them.", "values": {"magnetic_order": "ferrimagnetic", "kind_of_order_is_decided_in_this_method": false, "net_moment_μB_per_formula_unit": 9.0, "magnetisation_T": 0.36, "site_moments_μB": {"Cu": -0.5, "Mn": 4.45, "Cl1": 0.05, "Cl3": -0.05}, "spin_polarisation_at_fermi_level_percent": 97, "whole_band_gap_of_the_insulating_spin_eV": 3.29, "with_spin_orbit": {"sizes_of_spin_moments_μB": {"Cu": 0.5, "Mn": 4.45}, "net_spin_moment_μB_per_formula_unit": 9.0}, "without_it_on_the_same_k_points": {"sizes_of_spin_moments_μB": {"Cu": 0.5, "Mn": 4.45}, "net_spin_moment_μB_per_formula_unit": 9.0}, "list_of_orders": [{"order": "the ground state's order (spins opposed in none of the Mn–Mn pairs at 3.55 Å, none at 4.01 Å, all of the Cu–Mn pairs at 4.64 Å, all at 4.74 Å and none of the Cu–Cu pairs at 5.97 Å)", "energy_meV_per_magnetic_atom": -25}, {"order": "spins opposed in none of the Mn–Mn pairs at 3.55 Å, none at 4.01 Å, all of the Cu–Mn pairs at 4.64 Å, none at 4.74 Å and all of the Cu–Cu pairs at 5.97 Å", "energy_meV_per_magnetic_atom": -18.7}, {"order": "spins opposed in none of the Mn–Mn pairs at 3.55 Å, all at 4.01 Å, all of the Cu–Mn pairs at 4.64 Å, none at 4.74 Å and all of the Cu–Cu pairs at 5.97 Å", "energy_meV_per_magnetic_atom": -16.8}, {"order": "spins opposed in all of the Mn–Mn pairs at 3.55 Å, all at 4.01 Å, half of the Cu–Mn pairs at 4.64 Å, half at 4.74 Å and all of the Cu–Cu pairs at 5.97 Å", "energy_meV_per_magnetic_atom": -7.7}, {"order": "parallel spins (0.4 μB on Cu)", "energy_meV_per_magnetic_atom": 0}]}, "structure": {"cell": {"a": 5.986, "b": 7.634, "c": 6.314, "beta": 92.72}, "sites": [["Cu", "1a", 0, 0, 0], ["Mn", "2l", 0.5, 0.2347, 0.5], ["Sn", "1b", 0, 0.5, 0], ["Cl", "2m", 0.2738, 0, 0.6587], ["Cl", "2n", 0.2916, 0.5, 0.6528], ["Cl", "4o", 0.2307, 0.2152, 0.1649]], "relaxed_in": "r²SCAN+U (U = 1.7 eV on Mn)", "starting_structure": "a calculated one from the Alexandria database"}, "ground_state": {"method": "r²SCAN+U", "program": "dft", "energy_above_hull_meV_per_atom": 78}, "notes_on_the_results": {"notes": ["By their coarse meshes of k-points, the list's energies can be several meV off.", "The magnetic order is undecided, since the lowest states are too close to rank with confidence. One of them has opposed spins and no net moment, and the values are for another. Spins are parallel out to 4.05 Å, and opposed in all of the Cu–Mn pairs at 4.61 Å and in all at 4.80 Å.", "This is the lowest state found from 18 collinear starts. The list's distances and energies, per Cu or Mn atom, are from rougher runs with fewer k-points, on the structure relaxed from parallel spins. With the two compared states relaxed and with the full k-points, this state lies 35 meV per Cu or Mn atom below parallel spins. The list leaves out further states, from −15.6 up.", "The electrons with a U may settle in several states, and this is the lowest that a search found in this cell.", "The ground state's Fermi level lies about 0.3 eV below a gap of about 2.9 eV, with 1 hole between them for every 12 atoms. It is a half-metal, with its gap in the minority spin.", "The crystal comes out as a metal with its U, which suits insulators: a U favours moments, and an order of charges or orbitals that would open a gap can be missed."]}}